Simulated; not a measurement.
{"formula": "Sm2(CN2)3", "space_group": "C2/m", "property": "Bader charges", "method": {"name": "r²SCAN, with Bader's analysis of the density", "program": "our DFT code", "known_error": "In our tests on ten compounds of lanthanides with 4f in the core, our DFT code's charge on the lanthanide was 0.03 to 0.08 e higher than VASP's, and no other element's differed by more."}, "notes": ["A Bader charge is not an oxidation state: in a salt it's usually smaller, and in an alloy it also counts how the atoms share the space.", "Our own script averages the atoms' charges, and gives any maximum of the density on a bond between two like atoms of a non-metal or metalloid to those atoms.", "The remaining notes are on the crystal's structure and ground state.", "Sm is calculated as trivalent, with its 4f electrons held in the core, so their moment and levels are left out. Its PAW file is pslibrary's, regenerated with an added f projector that was set by agreement with VASP.", "Sm's empty 4f level may really lie below the conduction band, and narrow the gap.", "The gap in r²SCAN is usually too narrow, unless a real 4f level lies inside it."], "caution": "The crystal's structure or ground state is in some doubt; see the notes after the results.", "values": {"mean_charges_e": {"Sm": 2.2, "C": 1.78, "N": -1.62}, "mean_basin_volumes_Å3": {"Sm": 16.2, "C": 6.1, "N": 16.4}}, "structure": {"cell": {"a": 14.609, "b": 3.891, "c": 5.284, "beta": 96.07}, "sites": [["Sm", "4i", 0.1345, 0, 0.5722], ["C", "2a", 0, 0, 0], ["C", "4i", 0.3281, 0, 0.9048], ["N", "4i", 0.0114, 0, 0.2327], ["N", "4i", 0.3104, 0, 0.67], ["N", "4i", 0.3426, 0, 0.1345]], "relaxed_in": "r²SCAN", "starting_structure": "a calculated one from the Materials Project"}, "ground_state": {"method": "r²SCAN", "program": "our DFT code", "energy_above_hull_meV_per_atom": 0, "magnetic_order_without_4f_moments": "none"}, "notes_on_the_results": {"notes": ["The remaining notes are on the crystal's structure and ground state.", "Learned potentials relaxed some other structures of this formula and put them higher, and DFT didn't calculate them, so one may still be lower."]}, "run_times": {"this_property": ["Our DFT code, r²SCAN single point with Bader charges (11 atoms, 288 k-points): 19 s on 4 vCPUs (AMD EPYC)."]}}